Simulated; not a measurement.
{"material": "amorphous SiO₂/largely crystalline HfO₂ with an oxide layer of V", "family": "dipole layers between amorphous silica and largely crystalline hafnia", "design": {"dopant": "V", "codopant": null, "share": 50}, "added_cations_1e14_per_cm2": {"V": 7.26}, "method": "Learned potentials made this structure. NEP89 quenched the two films, and PET-MAD relaxed them, and then, with every mass set to 25 u, melted the middle of the stack at 5000 K, held it at 3200 K for 4.5 ps, cooled it to 1400 K in 9 ps and then to 100 K, and relaxed it. r²SCAN at 500 eV (PAW, Γ point, dipole correction) then relaxed it for up to 12 steps, towards 0.12 eV/Å. Atoms tagged 0 stayed where the potentials put them, and those tagged 2 moved as one body. The undoped stacks' and crystalline oxides' values were calculated beforehand in the DFT code, with the same PAW files. A threshold shift is the vacuum step of a blank, which is the same stack with a layer of HfO₂, less this stack's.", "check_against_measurements": "This method missed its check: for six elements, differences between mean shifts were 0.32 V off, where 0.25 was allowed and predicting no change gives 0.44. That supports a large change's direction, and not its size. The other quantities are unchecked. No measured shift was compared for V.", "limits": "There is no silicon channel, gate metal or fixed charge, and the layer was put at the interface by hand. The potentials have no explicit long-range electrostatics. PET-MAD's energies favour large dipoles more than r²SCAN's do, so it probably exaggerates differences between layers. The slab's free faces can set its gap. The melt's height is fixed by an assumed volume for each oxide, which the added thickness mostly repeats.", "note": "This is one small glass. Its step scatters from glass to glass by 0.6 to 1.2 V, depending on the layer, so only the mean of many is a prediction. A state's shares are as the DFT code divides it among the atoms, and another division would give other shares.", "zero_of_the_shifts": "The blank only adds HfO₂ to HfO₂, which should shift nothing, yet its vacuum step lies 0.26 ± 0.05 V from that of the stack with no layer, for an unknown cause. So the zero of these shifts is unsure by about that much, and those from the blank were mostly more negative than the measured ones.", "threshold_shift_of_all_cells_V": {"mean": -0.254, "standard_error": 0.067, "cells": 125, "mean_from_the_stack_with_no_layer": 0.003}, "r2SCAN": {"vacuum_step_hafnia_less_silica_eV": -1.738, "slab_gap_eV": 1.987, "highest_filled_state_shares": {"O": 0.95, "Si": 0.0, "Hf": 0.05, "V": 0.01}, "lowest_empty_state_shares": {"O": 0.21, "Si": 0.0, "Hf": 0.01, "V": 0.78}, "threshold_shift_V": -0.648, "largest_force_left_eV_per_angstrom": 0.118, "dopants": {"V": {"effective_coordination_number": 3.72, "oxygen_bond_angstrom": 1.722, "share_of_its_oxygens_on_Si": 0.18, "share_of_its_oxygens_on_Hf": 0.54}}, "Si_O_Si_bridges": 42, "oxygens_on_one_Si": 12, "O_O_bonds": 0}, "structure_from_the_learned_potentials": {"cell_angstrom": [10.5, 10.5, 30.0], "elements": "O Si Si Si O O O Si O O O Si Si O Si O Si Si Si O Si O O Si O O O Si Si O O O O O Si O O Si O O Si O O O O Si O O Si O O O O Si O Si O O O Si Si O O Si O O O O O O O O Hf O O Hf O O O O Hf O O Hf Hf O Hf O O O Hf O Hf O O O O O Hf O Hf O O O Hf O O Hf O O Hf Hf O O Hf O O O O Hf Hf O O O O Hf O Hf O O Hf O O O Hf O O O Hf O Hf O O Hf O V V V O O V O V V O O O O O V O O O V O O O O O O O O", "tags": "1110001111100100011011100101100111000101100000110010101100000111001000012121221112122112221111122121211122121111212222112211112222121122222211211111111111111111111111111111", "positions_angstrom": [[5.552, 2.371, 11.759], [4.924, 3.834, 11.455], [6.437, 7.323, 9.16], [1.159, 3.825, 5.967], [6.919, 7.622, 5.982], [6.469, 1.469, 6.204], [10.342, 4.141, 9.891], [9.354, 3.456, 10.975], [10.004, 10.446, 12.83], [9.57, 0.556, 10.096], [7.89, 1.161, 14.082], [8.874, 3.632, 6.292], [10.361, 4.846, 8.467], [3.659, 10.448, 15.395], [3.841, 4.795, 5.77], [1.033, 4.197, 7.553], [7.846, 0.888, 6.881], [8.049, 1.071, 9.991], [4.17, 9.321, 10.029], [4.77, 3.497, 5.371], [7.462, 5.761, 11.598], [1.3, 0.226, 10.749], [8.218, 8.228, 17.011], [8.081, 8.376, 6.866], [1.217, 0.791, 8.203], [8.649, 4.652, 11.788], [1.856, 8.238, 7.384], [2.413, 8.109, 12.11], [0.426, 0.006, 9.385], [8.982, 2.022, 6.585], [10.392, 9.069, 8.836], [6.03, 4.984, 11.867], [5.447, 8.31, 9.978], [0.797, 8.104, 12.185], [2.26, 1.358, 7.101], [3.602, 4.779, 7.37], [3.718, 9.927, 8.594], [0.506, 0.959, 11.99], [2.317, 4.683, 5.178], [8.14, 2.668, 10.226], [5.647, 0.764, 11.818], [7.567, 8.204, 8.426], [1.594, 2.268, 5.952], [10.159, 4.002, 5.34], [4.715, 6.122, 5.449], [6.066, 3.047, 6.254], [2.845, 7.911, 16.385], [7.099, 0.395, 11.117], [0.318, 7.854, 7.86], [0.245, 6.421, 8.633], [2.922, 8.491, 10.62], [8.157, 9.908, 6.325], [3.773, 5.717, 14.653], [4.162, 3.597, 8.312], [10.288, 2.421, 11.797], [4.358, 9.646, 14.158], [7.372, 3.883, 5.73], [3.384, 2.216, 7.913], [7.768, 0.681, 8.467], [3.17, 9.232, 7.218], [5.41, 7.195, 6.459], [4.314, 3.913, 9.91], [7.23, 6.258, 10.061], [6.072, 5.52, 19.852], [5.585, 6.609, 7.974], [2.811, 0.039, 6.324], [4.516, 0.14, 10.859], [9.612, 7.793, 6.739], [8.996, 4.578, 7.615], [4.389, 8.449, 6.527], [5.712, 3.369, 7.826], [5.183, 8.369, 14.778], [4.189, 0.022, 24.393], [10.397, 2.079, 14.53], [5.662, 0.023, 23.008], [3.06, 10.375, 20.604], [2.897, 8.779, 24.766], [8.182, 7.021, 22.814], [1.849, 5.299, 21.228], [7.052, 8.818, 21.126], [5.608, 2.252, 19.206], [8.185, 3.522, 22.815], [9.66, 4.755, 19.942], [4.19, 3.522, 24.396], [6.774, 5.275, 23.3], [6.69, 6.978, 19.353], [9.567, 8.196, 13.089], [5.657, 7.023, 23.006], [0.09, 1.772, 24.816], [0.09, 8.774, 24.819], [8.446, 3.351, 20.638], [2.841, 6.556, 12.298], [0.408, 5.508, 18.56], [2.486, 2.737, 15.407], [1.796, 3.882, 18.879], [2.936, 0.023, 22.808], [5.337, 8.771, 24.821], [9.311, 4.398, 15.049], [9.442, 3.522, 24.396], [1.749, 8.768, 21.132], [1.523, 5.277, 23.294], [1.956, 1.593, 21.09], [8.594, 2.355, 18.757], [1.228, 4.929, 13.984], [1.527, 1.774, 23.293], [0.406, 7.026, 23.003], [0.362, 8.849, 17.193], [6.777, 1.772, 23.301], [4.779, 0.374, 19.636], [9.578, 8.841, 21.082], [2.289, 9.785, 16.782], [8.335, 7.229, 20.702], [5.662, 3.523, 23.009], [9.562, 1.872, 21.199], [1.526, 8.775, 23.292], [0.411, 0.024, 23.003], [0.088, 5.274, 24.819], [5.335, 5.274, 24.822], [6.498, 4.128, 19.136], [2.554, 3.449, 20.691], [9.439, 7.023, 24.396], [8.188, 0.016, 22.816], [4.262, 8.579, 20.602], [7.412, 10.317, 19.03], [1.76, 1.465, 17.494], [8.646, 0.162, 20.733], [2.934, 3.525, 22.812], [9.444, 0.02, 24.395], [8.148, 5.275, 24.77], [8.15, 1.775, 24.771], [5.815, 9.038, 19.392], [2.894, 5.279, 24.765], [9.917, 10.494, 19.169], [4.51, 5.745, 20.191], [6.775, 8.773, 23.299], [2.93, 7.032, 22.81], [0.409, 3.525, 23.004], [2.898, 1.776, 24.765], [4.186, 7.025, 24.394], [5.338, 1.772, 24.822], [0.402, 8.823, 19.429], [1.826, 1.322, 12.945], [8.148, 8.772, 24.772], [2.975, 6.96, 20.67], [3.982, 2.797, 17.794], [2.887, 5.241, 13.434], [4.591, 7.664, 16.34], [1.512, 1.546, 14.632], [1.011, 4.448, 16.724], [5.372, 0.092, 13.271], [0.09, 5.251, 15.34], [5.133, 6.261, 16.858], [2.385, 2.961, 17.292], [8.103, 1.046, 17.838], [1.085, 0.017, 15.297], [10.105, 7.022, 14.607], [1.744, 6.947, 19.088], [2.247, 9.808, 18.85], [6.581, 1.562, 17.392], [9.602, 8.032, 16.277], [3.66, 3.976, 12.464], [9.079, 9.222, 14.785], [9.054, 0.753, 16.424], [9.238, 0.603, 14.634], [3.165, 9.058, 13.184], [5.031, 8.82, 17.6], [9.683, 7.188, 19.23], [6.926, 1.832, 20.912], [7.113, 5.358, 21.178], [4.366, 2.976, 20.488], [10.023, 6.317, 16.863], [8.046, 7.066, 12.401]]}, "structure_after_r2SCAN": {"cell_angstrom": [10.5, 10.5, 30.0], "elements": "O Si Si Si O O O Si O O O Si Si O Si O Si Si Si O Si O O Si O O O Si Si O O O O O Si O O Si O O Si O O O O Si O O Si O O O O Si O Si O O O Si Si O O Si O O O O O O O O Hf O O Hf O O O O Hf O O Hf Hf O Hf O O O Hf O Hf O O O O O Hf O Hf O O O Hf O O Hf O O Hf Hf O O Hf O O O O Hf Hf O O O O Hf O Hf O O Hf O O O Hf O O O Hf O Hf O O Hf O V V V O O V O V V O O O O O V O O O V O O O O O O O O", "tags": "1110001111100100011011100101100111000101100000110010101100000111001000012121221112122112221111122121211122121111212222112211112222121122222211211111111111111111111111111111", "positions_angstrom": [[5.515, 2.411, 11.726], [4.883, 3.874, 11.443], [6.435, 7.324, 9.155], [1.159, 3.825, 5.967], [6.919, 7.622, 5.982], [6.469, 1.469, 6.204], [10.337, 4.157, 9.9], [9.334, 3.477, 10.97], [9.985, 10.458, 12.804], [9.568, 0.56, 10.099], [7.904, 1.21, 13.98], [8.874, 3.632, 6.292], [10.361, 4.846, 8.467], [3.53, 10.585, 15.339], [3.841, 4.795, 5.77], [1.033, 4.197, 7.553], [7.846, 0.888, 6.881], [8.046, 1.085, 9.985], [4.171, 9.314, 10.027], [4.77, 3.497, 5.371], [7.431, 5.772, 11.593], [1.297, 0.236, 10.746], [8.133, 8.256, 16.963], [8.081, 8.376, 6.866], [1.217, 0.791, 8.203], [8.613, 4.66, 11.787], [1.856, 8.238, 7.384], [2.398, 8.157, 12.131], [0.423, 0.008, 9.379], [8.982, 2.022, 6.585], [10.392, 9.069, 8.836], [5.989, 5.017, 11.864], [5.455, 8.314, 9.979], [0.782, 8.116, 12.176], [2.26, 1.358, 7.101], [3.602, 4.779, 7.37], [3.718, 9.927, 8.594], [0.478, 0.974, 11.966], [2.317, 4.683, 5.178], [8.14, 2.682, 10.199], [5.628, 0.81, 11.799], [7.567, 8.204, 8.426], [1.594, 2.268, 5.952], [10.159, 4.002, 5.34], [4.715, 6.122, 5.449], [6.066, 3.047, 6.254], [2.761, 7.98, 16.295], [7.086, 0.432, 11.117], [0.318, 7.854, 7.86], [0.245, 6.421, 8.633], [2.936, 8.466, 10.633], [8.157, 9.908, 6.325], [3.645, 5.496, 14.785], [4.162, 3.597, 8.312], [10.26, 2.436, 11.796], [4.268, 9.783, 14.122], [7.372, 3.883, 5.73], [3.384, 2.216, 7.913], [7.768, 0.681, 8.467], [3.17, 9.232, 7.218], [5.41, 7.195, 6.459], [4.292, 3.946, 9.9], [7.222, 6.253, 10.051], [5.985, 5.65, 19.762], [5.585, 6.609, 7.974], [2.811, 0.039, 6.324], [4.516, 0.137, 10.853], [9.612, 7.793, 6.739], [8.996, 4.578, 7.615], [4.389, 8.449, 6.527], [5.712, 3.369, 7.826], [5.087, 8.497, 14.742], [4.089, 0.14, 24.316], [10.39, 2.121, 14.536], [5.562, 0.141, 22.931], [2.942, 10.496, 20.529], [2.797, 8.898, 24.688], [8.082, 7.139, 22.737], [1.736, 5.416, 21.142], [6.926, 8.96, 21.06], [5.524, 2.368, 19.112], [8.085, 3.64, 22.738], [9.672, 4.645, 19.748], [4.089, 3.641, 24.319], [6.674, 5.393, 23.223], [6.582, 7.12, 19.279], [9.533, 8.235, 13.047], [5.557, 7.142, 22.929], [-0.01, 1.89, 24.739], [-0.01, 8.892, 24.742], [8.354, 3.455, 20.564], [2.895, 6.662, 12.508], [0.382, 5.568, 18.466], [2.466, 2.866, 15.264], [1.83, 4.0, 18.757], [2.836, 0.142, 22.731], [5.237, 8.889, 24.744], [9.204, 4.445, 14.991], [9.341, 3.64, 24.32], [1.638, 8.873, 21.061], [1.423, 5.395, 23.217], [1.851, 1.711, 21.013], [8.326, 2.38, 18.707], [1.119, 4.964, 13.897], [1.427, 1.892, 23.216], [0.305, 7.144, 22.926], [0.263, 8.891, 17.155], [6.677, 1.891, 23.224], [4.669, 0.501, 19.584], [9.458, 8.96, 21.021], [2.17, 9.837, 16.73], [8.211, 7.384, 20.65], [5.561, 3.642, 22.932], [9.46, 1.978, 21.135], [1.426, 8.893, 23.215], [0.31, 0.142, 22.926], [-0.012, 5.392, 24.742], [5.235, 5.392, 24.745], [6.387, 4.254, 19.047], [2.443, 3.56, 20.61], [9.339, 7.141, 24.319], [8.087, 0.135, 22.739], [4.137, 8.706, 20.542], [7.296, 10.375, 18.931], [1.709, 1.566, 17.295], [8.544, 0.294, 20.636], [2.834, 3.643, 22.735], [9.344, 0.138, 24.318], [8.048, 5.393, 24.693], [8.05, 1.893, 24.694], [5.677, 9.161, 19.342], [2.794, 5.397, 24.688], [9.828, 10.576, 19.11], [4.435, 5.878, 20.143], [6.675, 8.891, 23.222], [2.83, 7.15, 22.733], [0.309, 3.643, 22.927], [2.798, 1.894, 24.688], [4.086, 7.143, 24.317], [5.238, 1.891, 24.745], [0.29, 8.894, 19.379], [1.782, 1.354, 12.946], [8.048, 8.89, 24.695], [2.874, 7.069, 20.596], [3.933, 2.903, 17.656], [2.817, 5.218, 13.472], [4.51, 7.803, 16.3], [1.504, 1.572, 14.631], [0.956, 4.506, 16.63], [5.331, 0.197, 13.274], [-0.012, 5.296, 15.264], [5.089, 6.413, 16.807], [2.346, 3.073, 17.14], [7.908, 1.092, 17.721], [0.97, 0.012, 15.233], [10.046, 7.065, 14.567], [1.687, 7.06, 18.996], [2.12, 9.935, 18.785], [6.39, 1.567, 17.248], [9.517, 8.071, 16.222], [3.598, 4.019, 12.426], [9.022, 9.255, 14.745], [8.952, 0.796, 16.369], [9.223, 0.642, 14.599], [3.089, 9.212, 13.143], [4.877, 8.986, 17.547], [9.622, 7.192, 19.259], [6.817, 1.938, 20.848], [7.05, 5.48, 21.076], [4.252, 3.1, 20.353], [9.946, 6.361, 16.806], [8.005, 7.09, 12.385]]}, "run_times": ["melt and quench of 2 cells with the learned potential PET-MAD, 64 runs (172 atoms): 2,081 to 5,936 s each on 4 vCPUs (AMD EPYC, Intel Xeon).", "r²SCAN relaxation, 128 runs (172 atoms): 104 to 733 s each on 16 vCPUs (AMD EPYC, Intel Xeon).", "HSE06 single point, 4 runs (172 atoms): 557 to 805 s each on 16 vCPUs (AMD EPYC)."]}